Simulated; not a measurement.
{"film": "amorphous In–Zn oxide (In:Zn = 1:3)", "defect": "one added H", "method": "Plane-wave PAW DFT in VASP 6.6.1, with the potentials In_d, Ga_d_GW, Zn, O and H, at 450 eV, in a periodic amorphous cell of about 72 metal atoms, made self-consistent at the one k-point (¼, ¼, ¼). Each run begins with a rough one in PBEsol, which in a charged cell gives a BRMIX warning, as it starts from neutral atoms. Every run is a single point at a structure that r²SCAN relaxed in our DFT code, in a cell that a learned potential had quenched. A defect's structure is a minimum from a search about one site. It needn't be the lowest there, nor its charge the stable one. The cell has one defect for about 100 O, and a uniform background cancels any charge. Its O are matched to the perfect film's by the least movement, which also names any vacant site, and a distance from the defect is from the nearest of that site and its H. The O K edge is the absorption of X-rays by one O's 1s electron, in the dipole approximation, as the mean of three polarisations. The cell is made self-consistent, without spin, with a whole 1s electron or half of one taken from that O and from the cell, in the meta-GGA r²SCAN or LAK. With that density held, the empty levels are found at four special k-points. A line's energy is its level, plus the cost in total energy of the whole hole in the same functional, plus one constant for each method, which puts crystalline ZnO's highest peak at 537.6 eV, the median of seven published spectra, which span 1.1 eV. Lines are Gaussians, 1 eV wide at half height, and there are no vibrations or excitations of a second electron. Everything is for 528 to 548 eV. The edge is where the cross-section first reaches 0.25 Mb, the mean energy is weighted by it, and a peak is a maximum that stands out by 3% of the highest. An initial-state shift is the depth of r²SCAN's 1s level with no hole, less the mean in the perfect cell. For that, the levels of the half of the atoms that lie furthest from the defect are aligned with the perfect cell's. The O is the hydroxyl's, or at a vacancy the one within 4 Å whose level the vacancy changes most, up or down. It's compared with the O at the same site of the perfect film. A film's spectrum would be the mean over all its O. The initial-state shifts aren't corrected for the charged defect's periodic images or background. In, Ga and Zn count as bonded to O within 2.65, 2.35 and 2.5 Å, and to H within 2.45, 2.2 and 2.25, and H to O within 1.3.", "film's_making": "The film is modelled by 7 cubic, periodic and stoichiometric cells of 153 atoms, with no surface and no hydrogen of their own. A learned potential cooled each from a melt, at 30 K/ps from 1,900 to 700 K, at no pressure. Most compositions were cooled more slowly, but those like this one then tend to crystallise. 3 more of this film's cells were dropped for beginning to crystallise. r²SCAN relaxed the cells to zero pressure, though a cube keeps a shear stress of about 1 GPa, and aged them: it put a vacancy (neutral, and +2) or a proton at each O, or a hydride beside each metal atom, relaxed, undid that and relaxed again, and kept any form that was over 0.04 eV lower with no O–O or metal–metal bond. A wider search can still find lower ones. A sputtered or ALD film isn't made so, and its structure may differ.", "known_errors": "At three sites in r²SCAN with a whole hole, a 3×3×3 mesh in place of the four k-points changed the cross-section by 1% on average, and moved the edge and peaks by at most 0.1 eV, though a faint peak can come or go. No larger cell was tried, and no second code has repeated a spectrum.", "lab_check": "Six measured peaks of crystalline β-Ga₂O₃, In₂O₃ and Mg(OH)₂ were compared with our nearest ones. On the scale that we had fixed beforehand, from the highest peaks of ZnO and MgO, r²SCAN's with a whole hole were 1.0 eV off on average, or 30% of the peaks' spacing, which misses our bar of 15%. That matched different peaks of MgO, so after seeing the spectra we set the scale here on ZnO alone. On it the miss is 0.5 eV (15%) with a whole hole in either functional, which is no fresh test. Half a hole does as well on the oxides, but gives no separate first peak in the hydroxide. The heights weren't checked, and we found no measured spectrum of a film like these or of a defect.", "series": "O K edges: added H atoms in amorphous In–Zn oxide (In:Zn = 1:3)", "cell": {"name": "cell 3, site 102", "atoms_with_no_defect": "In18 Zn54 O81", "side_Å": 12.39, "film's_density_g/cm³": 6.03}, "charge": "+1", "hydrogen_is": "a hydroxyl", "atoms_within_4_Å_of_the_defect_or_described_below,_by_their_numbers_in_this_cell,_xyz_in_Å": "H 153: 0.00 0.00 0.00; O 135: 0.00 -0.36 0.94; O 105: 0.11 1.01 -1.33; Zn 60: 1.81 -1.14 1.04; Zn 32: 0.00 1.51 2.00; Zn 42: 2.07 0.94 -1.28; In 3: -2.59 0.63 0.28; O 120: -2.24 -0.77 -1.26; Zn 30: -1.04 -1.94 1.78; In 12: -0.76 -0.33 -2.73; O 148: 2.13 -0.91 -1.84; O 96: 2.91 0.41 0.52; O 102: 0.97 2.79 0.87; In 17: -0.35 3.00 -0.81; O 85: -1.88 1.92 1.71; O 86: -2.91 -1.18 1.57; O 75: -2.37 2.44 -1.28; O 126: 2.00 -3.16 0.65; O 144: -0.47 -2.60 -2.87; O 72: -1.52 -3.52 0.73; Zn 58: -1.04 -3.54 -1.28; O 93: 0.34 1.02 3.80; Zn 63: 2.97 -2.43 -0.97; O 84: -0.53 -1.70 3.58", "about_this_form": ["The film doesn't go back once this defect is undone, so its changes include a lasting rearrangement."], "O": "atom 135", "is": "a hydroxyl's O", "neighbours_(and_how_many_O_each_metal_has)": "Zn at 1.97 Å (4 O), Zn at 2.07 Å (4 O), Zn at 2.15 Å (4 O); H at 1.006 Å", "from_the_defect_Å": 1.01, "in_the_perfect_film": "Zn at 1.88 Å (4 O), Zn at 1.98 Å (4 O), Zn at 2.05 Å (4 O), In at 2.28 Å (6 O)", "moved_from_there_Å": 0.38, "initial-state_shift_in_r²SCAN_eV": 0.96, "of_which_the_change_from_the_perfect_film_eV": 1.16, "absorption_in_the_perfect_film": {"cross-section_in_Mb_at_every_0.5_eV_from_528_eV": {"r²SCAN, whole hole": "0.00 0.00 0.00 0.00 0.01 0.02 0.07 0.17 0.36 0.60 0.76 0.80 0.79 0.80 0.83 0.72 0.65 0.69 0.77 0.84 0.88 0.81 0.72 0.65 0.57 0.51 0.52 0.52 0.45 0.39 0.36 0.37 0.40 0.40 0.36 0.32 0.33 0.37 0.35 0.34 0.35", "r²SCAN, half a hole": "0.00 0.00 0.00 0.01 0.03 0.06 0.12 0.23 0.39 0.58 0.74 0.82 0.83 0.84 0.81 0.74 0.72 0.77 0.86 1.03 1.10 0.98 0.89 0.81 0.73 0.70 0.70 0.63 0.54 0.48 0.47 0.49 0.50 0.46 0.40 0.39 0.43 0.43 0.40 0.39 0.40", "LAK, whole hole": "0.00 0.00 0.00 0.00 0.01 0.03 0.09 0.21 0.42 0.64 0.74 0.76 0.76 0.77 0.78 0.67 0.62 0.65 0.74 0.82 0.86 0.78 0.69 0.63 0.55 0.49 0.50 0.51 0.45 0.38 0.36 0.36 0.39 0.39 0.35 0.31 0.32 0.35 0.35 0.33 0.34"}, "peaks_in_eV_(and_Mb)": {"r²SCAN, whole hole": "534.9 (0.83), 537.9 (0.88), 544.2 (0.40), 546.6 (0.37)", "r²SCAN, half a hole": "534.6 (0.84), 537.9 (1.11), 543.8 (0.51), 546.2 (0.44)", "LAK, whole hole": "534.8 (0.79), 537.9 (0.86), 544.3 (0.40)"}, "edge_eV": {"r²SCAN, whole hole": 531.75, "r²SCAN, half a hole": 531.57, "LAK, whole hole": 531.6}, "mean_energy_eV": {"r²SCAN, whole hole": 538.57, "r²SCAN, half a hole": 538.8, "LAK, whole hole": 538.53}}, "absorption_with_the_defect": {"cross-section_in_Mb_at_every_0.5_eV_from_528_eV": {"r²SCAN, whole hole": "0.00 0.00 0.00 0.00 0.00 0.00 0.00 0.00 0.01 0.04 0.11 0.26 0.43 0.54 0.60 0.66 0.76 0.94 1.10 1.21 1.30 1.34 1.41 1.48 1.21 0.77 0.53 0.41 0.37 0.39 0.38 0.32 0.28 0.27 0.27 0.28 0.31 0.35 0.38 0.38 0.37", "r²SCAN, half a hole": "0.00 0.00 0.00 0.00 0.00 0.00 0.00 0.01 0.03 0.08 0.16 0.27 0.39 0.48 0.52 0.56 0.67 0.80 0.87 0.95 1.06 1.20 1.30 1.44 1.49 1.35 1.11 0.88 0.75 0.67 0.54 0.44 0.39 0.36 0.35 0.36 0.39 0.43 0.45 0.45 0.46", "LAK, whole hole": "0.00 0.00 0.00 0.00 0.00 0.00 0.00 0.00 0.01 0.04 0.11 0.24 0.41 0.53 0.60 0.66 0.76 0.92 1.07 1.19 1.29 1.32 1.40 1.45 1.21 0.78 0.53 0.40 0.35 0.36 0.37 0.33 0.28 0.27 0.26 0.27 0.29 0.33 0.37 0.38 0.37"}, "peaks_in_eV_(and_Mb)": {"r²SCAN, whole hole": "539.4 (1.48)", "r²SCAN, half a hole": "539.8 (1.49)", "LAK, whole hole": "539.4 (1.46)"}, "edge_eV": {"r²SCAN, whole hole": 533.49, "r²SCAN, half a hole": 533.41, "LAK, whole hole": 533.53}, "mean_energy_eV": {"r²SCAN, whole hole": 539.38, "r²SCAN, half a hole": 539.98, "LAK, whole hole": 539.38}}, "change_from_the_perfect_film_eV": {"edge": {"r²SCAN, whole hole": 1.74, "r²SCAN, half a hole": 1.84, "LAK, whole hole": 1.93}, "mean energy": {"r²SCAN, whole hole": 0.81, "r²SCAN, half a hole": 1.19, "LAK, whole hole": 0.85}}, "run_times": ["r²SCAN ground state, with core levels and field gradients, in VASP, 2 runs (153 to 154 atoms): 362 to 483 s each on 16 vCPUs (AMD EPYC, Intel Xeon).", "r²SCAN single point with a core hole, and its absorption at that density, in VASP, 2 runs (153 to 154 atoms): 1,632 to 1,746 s each on 16 vCPUs (AMD EPYC, Intel Xeon).", "r²SCAN single point with half a core hole, and its absorption at that density, in VASP, 2 runs (153 to 154 atoms): 1,054 to 2,185 s each on 16 vCPUs (AMD EPYC, Intel Xeon).", "LAK single point with a core hole, and its absorption at that density, in VASP, 2 runs (153 to 154 atoms): 1,269 to 1,495 s each on 16 vCPUs (AMD EPYC).", "LAK ground state, with core levels and field gradients, in VASP, 2 runs (153 to 154 atoms): 348 to 437 s each on 16 vCPUs (AMD EPYC, Intel Xeon)."]}